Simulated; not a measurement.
{"formula": "Mg3CdTe4", "space_group": "P-43m", "property": "a dopant's or impurity's charge states, levels and formation energy", "of": {"defect": "Cu on Cd's site"}, "series": ["Guests on Cd's site in Mg3CdTe4 (P-43m)", "Cu on Cd's site in different crystals"], "results": {"r²SCAN+rVV10": {"method": {"name": "r²SCAN+rVV10 supercell at one k-point, searched from several starting structures in PBEsol, corrected for its size, and set against HSE06's band edges, with the energies of the states that are stable or nearly so from a larger supercell of 96 atoms", "program": "VASP 6.6.1 for the supercells and the alignment of the band edges, and our DFT code for the host's permittivities, gap in HSE06 and competing phases, with our own scripts for the search, the relaxations and the size correction", "known_error": "As it's run here, against 45 measured levels of 3d metals on a site (19 in Si or Ge), this method was 0.21 eV off on average, or 17% of the gap (101% at worst), and mostly too high, where guessing mid-gap is 24% off. Any that it didn't find in the gap (8) count as at its edge. That missed our pass mark, since it often mistook the change from one guest to another. As it's run here, 30 levels of 3d metals were 0.19 eV from measured ones on average, or 22% of their mean depth, and mostly too high. Any that it didn't find in the gap (1) count as at its edge. The tests of the method as it's run here weren't blind: the calculation, and our rules for which values count, were refined after results on those cases had been seen, though nothing was fitted to them. With earlier builds and no larger supercell, a blind test passed our mark on 28 levels of Ti to Cu, nearly all in tetrahedral semiconductors, whose depths were 0.18 eV from measured ones on average (21% of the mean depth), though both in gaps of over 3.5 eV were 0.8 eV too high. Formation energies were checked only for 8 interstitial 3d metals in Si, and were 0.43 eV (16%) from measured ones on average, and mostly too low.", "formation_energies": "They are VASP's, all raised by 0.04 eV, which is our DFT code's difference from it on single points at a charge of −1, each with its own elements. That is because VASP's PAW files here are lighter."}, "values": {"host_band_gap_in_HSE06_eV": 2.75, "stable_charges": [1, 0, -1], "transition_levels": [{"charges": "+1/0", "above_valence_band_eV": 0.26, "below_conduction_band_eV": 2.49}, {"charges": "0/-1", "above_valence_band_eV": 0.89, "below_conduction_band_eV": 1.86}], "formation_energy_with_fermi_level_at_valence_band_top_eV": {"+1": 0.78, "0": 1.04, "-1": 1.93}, "formation_energy_with_fermi_level_in_mid_gap_eV": 0.55, "growth_for_these_energies": {"favours_the_defect": "most", "chemical_potentials_from_elements_at_0_K_eV": {"Cu": -0.07, "Cd": -0.94}, "in_equilibrium_with": ["solid Cu₅Te₄ from our own calculations", "solid CdTe from the Materials Project", "solid MgTe₂ from the Materials Project", "solid MgTe from the Materials Project"]}, "unpaired_electrons": {"+1": 2, "0": 1, "-1": 0}, "capture_of_a_carrier": {"charge_before": 0, "captures": "electron", "zero_phonon_line_eV": 1.86, "relaxation_energy_eV": 0.22, "mean_phonon_energy_meV": 25, "huang_rhys_factor": 8.8, "classical_barrier_to_nonradiative_capture_eV": 3.04, "emission_peak_if_radiative_eV": 1.64, "emission_width_at_300_K_eV": 0.26}}, "bader_charges": {"method": "Bader's partition of r²SCAN+rVV10's density in our DFT code, on VASP's structures and spins, in units of e. They are usually much smaller than formal charges.", "by_the_cell's_charge": {"+1": {"guest": 0.36, "atom_that_it_replaces": 0.62, "nearest_neighbours": [{"element": "Te", "count": 4, "mean_charge": -1.18, "in_the_perfect_crystal": -1.36}]}, "0": {"guest": 0.36, "atom_that_it_replaces": 0.62, "nearest_neighbours": [{"element": "Te", "count": 4, "mean_charge": -1.3, "in_the_perfect_crystal": -1.36}]}, "−1": {"guest": 0.25, "atom_that_it_replaces": 0.62, "nearest_neighbours": [{"element": "Te", "count": 4, "mean_charge": -1.43, "in_the_perfect_crystal": -1.36}]}}}, "second_code": {"method": "Our DFT code repeated the stable states in r²SCAN+rVV10 as single points on VASP's structures and spins, with its own PAW files and its own energies of the elements. It then searched each for a lower electronic state, with the spin free and the atoms held. The structures, the band edges, any change in a larger supercell and any hydrogen-like estimate are taken from the first calculation, so those aren't checked.", "levels_above_valence_band": {"(+1/0)": {"VASP_eV": 0.26, "dft_eV": 0.26, "difference_as_percent_of_the_gap": 0.1}, "(0/−1)": {"VASP_eV": 0.89, "dft_eV": 0.92, "difference_as_percent_of_the_gap": 0.8}}, "formation_energy_from_the_elements_in_mid_gap": {"VASP_eV": 1.39, "dft_eV": 1.43, "difference_as_percent": 3.1}, "search_by_charge": {"+1": "It found no state more than 0.05 eV lower.", "0": "It found no state more than 0.05 eV lower.", "−1": "It found no state more than 0.05 eV lower."}}, "g0w0": {"method": "Our DFT code ran G₀W₀ from r²SCAN, without spin–orbit coupling, on the host's own cell, with a k-mesh of 3×3×3, and on the defect's closed shells, with the supercell's 48 sites and one k-point. A closed shell's quasiparticle gives the level with the atoms held, and our own code corrects that for the cell's size, taking its charge as a point. VASP's energy of the relaxation that follows is added where an electron leaves, and subtracted where one arrives. A level that takes several electrons at once is the mean of its steps. These levels weren't converged in the cell's size or checked against measurements, and a d or f level can depend strongly on the functional from which G₀W₀ starts.", "host's_gap_eV": 3.29, "levels": {"(0/−1)": {"r²SCAN+rVV10's_level_as_percent_of_HSE06's_gap": 32, "G₀W₀'s_level_above_its_valence_band_eV": 1.14, "as_percent_of_its_gap": 35, "steps": [{"from_charge": -1, "to_charge": 0, "G₀W₀'s_level_with_the_atoms_held_eV": 0.93, "r²SCAN+rVV10's_relaxation_energy_eV": 0.16, "further_fall_to_the_orientation_as_found_eV": 0.05, "note": "That relaxation is to the final state as relaxed again from its copy nearest the initial structure. The further fall is probably an artefact of this supercell and its k-point. It enters the level as a relaxation does, since the larger supercell's change counts from the orientation as found."}]}}}}, "HSE06": {"method": {"name": "HSE06 supercell at one k-point, with the atoms relaxed from where r²SCAN+rVV10 left them after a search in PBEsol, and corrected for its size, with r²SCAN+rVV10's changes of energy in a larger supercell of 96 atoms", "program": "Our DFT code, after the semilocal runs in VASP 6.6.1, with our own scripts for the search, the relaxations and the size correction", "known_error": "As it's run here, against 45 measured levels of 3d metals on a site (19 in Si or Ge), this method was 0.18 eV off on average, or 16% of the gap (101% at worst), where guessing mid-gap is 24% off. Any that it didn't find in the gap (7) count as at its edge. That missed our pass mark, since it often mistook the change from one guest to another. As it's run here, 30 levels of 3d metals were 0.18 eV from measured ones on average, or 21% of their mean depth. Any that it didn't find in the gap (5) count as at its edge. The tests of the method as it's run here weren't blind: the calculation, and our rules for which values count, were refined after results on those cases had been seen, though nothing was fitted to them."}, "values": {"host_band_gap_eV": 2.75, "stable_charges": [1, 0, -1], "transition_levels": [{"charges": "+1/0", "above_valence_band_eV": 0.01, "below_conduction_band_eV": 2.74}, {"charges": "0/-1", "above_valence_band_eV": 0.69, "below_conduction_band_eV": 2.07}], "capture_of_a_carrier": {"charge_before": 0, "captures": "electron", "zero_phonon_line_eV": 2.07, "relaxation_energy_eV": 0.25, "mean_phonon_energy_meV": 25, "huang_rhys_factor": 9.9, "classical_barrier_to_nonradiative_capture_eV": 3.3, "emission_peak_if_radiative_eV": 1.82, "emission_width_at_300_K_eV": 0.28}}}, "DD-RSH-CAM": {"method": {"name": "DD-RSH-CAM supercell at one k-point, with the atoms relaxed from where r²SCAN+rVV10 left them after a search in PBEsol, and corrected for its size, with r²SCAN+rVV10's changes of energy in a larger supercell of 96 atoms", "program": "Our DFT code, after the semilocal runs in VASP 6.6.1, with our own scripts for the search, the relaxations and the size correction", "known_error": "As it's run here, against 42 measured levels of 3d metals on a site (19 in Si or Ge), this method was 0.23 eV off on average, or 19% of the gap (89% at worst), where guessing mid-gap is 24% off. Any that it didn't find in the gap (7) count as at its edge. That missed our pass mark, since it often mistook the change from one guest to another. It gave no value for 3 more. As it's run here, 27 levels of 3d metals were 0.44 eV from measured ones on average, or 51% of their mean depth. We count that as a miss. Any that it didn't find in the gap (7) count as at its edge. It gave no value for 3 more, which may be the harder ones. The tests of the method as it's run here weren't blind: the calculation, and our rules for which values count, were refined after results on those cases had been seen, though nothing was fitted to them."}, "values": {"host_band_gap_eV": 3.35, "stable_charges": null, "transition_levels": [{"charges": "+2/0", "above_valence_band_eV": null, "below_conduction_band_eV": null}, {"charges": "0/-1", "above_valence_band_eV": 1.57, "below_conduction_band_eV": 1.78}]}}}, "formation_energy_from_the_elements_in_mid_gap": {"about": "The guest comes from its element at 0 K, and any atom that it replaces returns to its own, so no compound limits their chemical potentials. The Fermi level is in the middle of HSE06's gap, and each method has its own lowest charge there. The elements have r²SCAN's structures and magnetic orders in each method, but for weak moments and moves worth under 0.05 eV, and any change that r²SCAN found in a larger supercell is added in each. Unless it's noted otherwise, the r²SCAN and rev-vdW-DF2 values are VASP's, shifted by our DFT code's difference from it on single points in r²SCAN. The HSE06 value comes from the same code and supercells as its levels, with no dispersion forces. The rev-vdW-DF2 value comes from single points in VASP on r²SCAN's structures and spins, at each charge within 0.5 eV of the lowest in r²SCAN. HSE06's and rev-vdW-DF2's formation energies haven't been checked against measurements.", "r²SCAN+rVV10": {"program": "VASP, shifted towards our DFT code", "charge": -1, "energy_eV": 1.43}, "HSE06": {"program": "our DFT code", "charge": -1, "energy_eV": 1.07, "by_charge_with_fermi_level_at_valence_band_top_eV": {"+1": 1.75, "0": 1.76, "−1": 2.44}}, "rev-vdW-DF2": {"program": "VASP, shifted towards our DFT code", "charge": -1, "energy_eV": 1.15}, "agreement": {"on_the_sign": "they agree", "spread_eV": 0.36, "spread_as_percent_of_the_mean_size": 30}}, "explaining_quantities": {"about": "These are for the first supercell, and the charges that came out stable, except those whose energy is only an estimate. Each functional relaxes from the last one's structure, and stops once it's predicted to gain under 8 meV more (16 in r²SCAN, after its first step), so distances may be a few hundredths of an Å off its own minimum, or still the last one's. One k-point can split bonds that should be equal, by as much as 6% for a soft centre in a narrow gap, and so a splitting of that size doesn't show a real distortion. A guest's move off its site may be false too. Orbitals are Kohn–Sham ones at the supercell's one k-point, which misses the band edges, and count from that functional's own valence-band top with no correction for the cell's charge, so they aren't transition levels. The nearest atoms needn't all be bonded.", "host_band_edges_on_r²SCAN+rVV10's_structure_with_the_mean_potentials_aligned": {"r²SCAN+rVV10": {"valence_band_top_eV": 0.0, "conduction_band_bottom_eV": 2.4}, "HSE06": {"valence_band_top_eV": -0.29, "conduction_band_bottom_eV": 2.46}}, "host_static_permittivity_in_r²SCAN_principal_values": [7.9, 7.9, 7.9], "r²SCAN+rVV10": {"moments_and_shares": "within VASP's atomic spheres", "nearest_atoms_of_the_replaced_atom_Å": {"Te": [2.83, 2.83, 2.83, 2.83]}, "by_charge": {"+1": {"no_atom_moved_in_this_functional": true, "nearest_atoms_Å": {"Te": [2.57, 2.57, 2.62, 2.62]}, "guest_off_its_site_Å": 0.09, "largest_move_of_a_host_atom_Å": 0.27, "the_cell's_moment_μB": 2, "moment_on_the_guest_μB": 0.38, "highest_filled_orbital": {"eV": -0.25, "percent_on_the_guest": 17}, "lowest_empty_orbital": {"eV": -0.05, "percent_on_the_guest": 29}}, "0": {"no_atom_moved_in_this_functional": true, "nearest_atoms_Å": {"Te": [2.6, 2.61, 2.61, 2.61]}, "guest_off_its_site_Å": 0.02, "largest_move_of_a_host_atom_Å": 0.25, "the_cell's_moment_μB": 1, "moment_on_the_guest_μB": 0.3, "highest_filled_orbital": {"eV": -0.01, "percent_on_the_guest": 35}, "lowest_empty_orbital": {"eV": 0.29, "percent_on_the_guest": 46}}, "-1": {"no_atom_moved_in_this_functional": true, "nearest_atoms_Å": {"Te": [2.61, 2.61, 2.62, 2.62]}, "guest_off_its_site_Å": 0.02, "largest_move_of_a_host_atom_Å": 0.23, "the_cell's_moment_μB": 0, "highest_filled_orbital": {"eV": 0.68, "percent_on_the_guest": 69}, "lowest_empty_orbital": {"eV": 3.21, "percent_on_the_guest": 2}}}}, "HSE06": {"moments_and_shares": "Hirshfeld's and Voronoi's, in our DFT code", "nearest_atoms_of_the_replaced_atom_Å": {"Te": [2.83, 2.83, 2.83, 2.83]}, "by_charge": {"+1": {"nearest_atoms_Å": {"Te": [2.57, 2.58, 2.65, 2.65]}, "guest_off_its_site_Å": 0.12, "largest_move_of_a_host_atom_Å": 0.26, "the_cell's_moment_μB": 2, "moment_on_the_guest_μB": 0.39, "highest_filled_orbital": {"eV": -0.29, "percent_on_the_guest": 0}, "lowest_empty_orbital": {"eV": 0.25, "percent_on_the_guest": 19}}, "0": {"nearest_atoms_Å": {"Te": [2.63, 2.63, 2.63, 2.63]}, "guest_off_its_site_Å": 0.01, "largest_move_of_a_host_atom_Å": 0.24, "the_cell's_moment_μB": 1, "moment_on_the_guest_μB": 0.36, "highest_filled_orbital": {"eV": -0.16, "percent_on_the_guest": 9}, "lowest_empty_orbital": {"eV": 0.74, "percent_on_the_guest": 36}}, "-1": {"nearest_atoms_Å": {"Te": [2.64, 2.64, 2.64, 2.65]}, "guest_off_its_site_Å": 0.01, "largest_move_of_a_host_atom_Å": 0.2, "the_cell's_moment_μB": 0, "highest_filled_orbital": {"eV": 0.31, "percent_on_the_guest": 30}, "lowest_empty_orbital": {"eV": 3.67, "percent_on_the_guest": 1}}}}, "DD-RSH-CAM": {"moments_and_shares": "Hirshfeld's and Voronoi's, in our DFT code", "nearest_atoms_of_the_replaced_atom_Å": {"Te": [2.84, 2.84, 2.84, 2.84]}, "by_charge": {"+2": {"is_settled": false, "nearest_atoms_Å": {"Te": [2.57, 2.57, 2.8, 2.82]}, "guest_off_its_site_Å": 0.63, "largest_move_of_a_host_atom_Å": 0.95, "the_cell's_moment_μB": 1, "moment_on_the_guest_μB": 0.92, "highest_filled_orbital": {"eV": -0.35, "percent_on_the_guest": 0}, "lowest_empty_orbital": {"eV": 2.45, "percent_on_the_guest": 1}}, "0": {"is_settled": false, "nearest_atoms_Å": {"Te": [2.69, 2.7, 2.7, 2.7]}, "guest_off_its_site_Å": 0.0, "largest_move_of_a_host_atom_Å": 0.17, "the_cell's_moment_μB": 1, "moment_on_the_guest_μB": 0.92, "highest_filled_orbital": {"eV": -0.28, "percent_on_the_guest": 1}, "lowest_empty_orbital": {"eV": 3.72, "percent_on_the_guest": 74}}, "-1": {"is_settled": false, "nearest_atoms_Å": {"Te": [2.67, 2.67, 2.68, 2.68]}, "guest_off_its_site_Å": 0.01, "largest_move_of_a_host_atom_Å": 0.17, "the_cell's_moment_μB": 0, "highest_filled_orbital": {"eV": 0.1, "percent_on_the_guest": 14}, "lowest_empty_orbital": {"eV": 4.32, "percent_on_the_guest": 1}}}}}, "structure": {"host": {"relaxed_in": "r²SCAN+rVV10", "relaxed_by": "our DFT code", "cell": {"a": 6.458}, "sites": [["Mg", "3c", 0, 0.5, 0.5], ["Cd", "1a", 0, 0, 0], ["Te", "4e", 0.2529, 0.2529, 0.2529]], "starting_structure": "an ordered model of a disordered alloy, made by putting other elements into a structure from the Materials Project or the Crystallography Open Database and relaxing it with the learned potential PET-OMat"}, "defect_in_r²SCAN+rVV10": {"supercell_vectors_Å": [[6.458, -6.458, 6.458], [6.458, -6.458, -6.458], [6.458, 12.917, 0.0]], "the_16_nearest_atoms_from_the_guest_by_charge_Å": {"+1": [["Te", 1.56, -1.54, -1.34], ["Te", -1.57, 1.55, -1.32], ["Te", -1.51, -1.47, 1.56], ["Te", 1.49, 1.49, 1.56], ["Mg", -0.01, -3.17, -3.05], ["Mg", 0.0, 3.18, -3.05], ["Mg", 3.2, 0.01, -3.05], ["Mg", -3.2, 0.0, -3.05], ["Mg", 0.01, -3.18, 3.24], ["Mg", -3.23, -3.2, 0.08], ["Mg", 3.22, 3.22, 0.08], ["Mg", -0.03, 3.2, 3.24], ["Mg", 3.19, -0.02, 3.25], ["Mg", -3.21, 0.04, 3.25], ["Mg", 3.26, -3.25, 0.1], ["Mg", -3.27, 3.27, 0.11]], "0": [["Te", 1.54, -1.55, -1.41], ["Te", 1.53, 1.55, 1.44], ["Te", -1.56, 1.56, -1.4], ["Te", -1.56, -1.52, 1.44], ["Mg", 3.17, 0.0, -3.1], ["Mg", -0.01, -3.17, -3.12], ["Mg", -0.01, 3.18, -3.11], ["Mg", -3.19, 0.02, -3.11], ["Mg", -0.02, -3.17, 3.13], ["Mg", 3.17, 0.0, 3.13], ["Mg", 0.0, 3.19, 3.14], ["Mg", -3.19, 0.01, 3.14], ["Mg", 3.23, 3.24, 0.02], ["Mg", -3.25, -3.23, 0.02], ["Mg", 3.25, -3.25, 0.0], ["Mg", -3.27, 3.27, 0.01]], "-1": [["Te", 1.5, -1.51, -1.52], ["Te", -1.52, -1.5, 1.51], ["Te", 1.5, 1.52, 1.51], ["Te", -1.51, 1.52, -1.51], ["Mg", -0.03, -3.15, 3.16], ["Mg", 3.15, 0.04, 3.16], ["Mg", -3.16, -0.01, 3.16], ["Mg", 3.16, -3.16, -0.05], ["Mg", -3.17, -3.15, 0.03], ["Mg", 3.15, 3.17, 0.03], ["Mg", 3.15, -0.04, -3.18], ["Mg", 0.03, 3.18, 3.16], ["Mg", 0.04, -3.16, -3.19], ["Mg", -3.17, 0.07, -3.18], ["Mg", -3.17, 3.18, -0.05], ["Mg", -0.06, 3.19, -3.18]]}}}, "notes": {"on all the methods": ["Charges from +3 to −3 were calculated, in a supercell of 48 atoms whose images lie 11.2 Å apart. There, at one mean-value k-point, away from Γ, VASP relaxed 41 defect structures with PBEsol, and then, with r²SCAN+rVV10, the best at each charge that the defect held. A relaxation stops, often at its first step in the second functional, once it is predicted to gain under 4 meV more in the first or 8 meV in the second (16 after its first step), and that gain is counted. One that runs out of steps may have up to 50 meV left. The size correction (after Kumagai and Oba) uses a static permittivity of 7.9. Of the structures in PBEsol, 16 began from random distortions, at charges of +2, +1, 0 and −1. Where PBEsol left other forms near the best there, the lowest few were relaxed in r²SCAN+rVV10 too. Last, two in PBEsol began from the best structure of a nearby charge. That stage found no clearly lower state that is counted.", "Only the nearest neighbours are listed, so longer bonds may be left out.", "Every value leaves out spin–orbit coupling, which in r²SCAN+rVV10 narrows the host's gap by 0.26 eV (11%).", "The host was relaxed with its symmetry kept. On a coarser k-mesh that both codes took, VASP's gap with the supercell's PAW files differs from our DFT code's in HSE06 by −0.081 eV (−3.0%), and in DD-RSH-CAM by −0.085 eV (−2.5%). The conduction-band bottom is set by our DFT code's gap, so depths below it from VASP's cells would change by as much against VASP's own.", "DD-RSH-CAM's share of exact exchange comes from the electronic permittivity in r²SCAN, and wasn't made self-consistent. Fitted to the screening in the random-phase approximation on r²SCAN's bands, its inverse range is 1.11 Å⁻¹.", "The search can still miss a lower structure. In 91 settled defects of a random sample, twelve further random starting structures at each charge that they held lowered the least energy at some Fermi level by over 0.1 eV in 11, in r²SCAN's first supercell. The median of those falls was 0.4 eV (17% of the gap), and the largest 1.9 eV. Counting unstable charges too, 27 of 424 states fell by over 0.1 eV. This record's values include no such further random structures.", "To scale any error here, 0.1 eV is 3.6% of this crystal's gap in HSE06. The tests and other runs of ours that the methods' notes cite mostly used earlier builds of the programs."], "on r²SCAN+rVV10": ["Aligned by the mean electrostatic potential, HSE06's valence-band top lies 0.29 eV below r²SCAN+rVV10's, and its conduction-band bottom 0.06 eV above r²SCAN+rVV10's, whose gap is 2.40 eV with the supercell's settings. Unless it is said below, a deep level stays put while those edges move, so its depth changes by that edge's shift.", "With r²SCAN+rVV10, VASP also relaxed the states that are stable or nearly so in a larger supercell, of 96 atoms whose images lie 15.8 Å apart, and corrected them likewise. That changed their energies by −0.15 eV at +1, −0.02 eV at 0 and −0.02 eV at −1. The results include those changes, while the structures and the relaxation that follows a capture are the first cell's. Any other charge takes the change of the nearest one that was repeated. Counting from the valence-band top, the first cell alone gave (+1/0) at 0.13 eV; (0/−1) at 0.89 eV. A still larger cell might move (+1/0) by up to as much again, either way.", "At a charge of −1, it has 4 Te at 2.62 Å, where Cd had 4 Te at 2.83 Å. At a charge of +1, with two unpaired electrons and 57% of the atoms' spin on one Cu and two Te, it has 4 Te at 2.57 to 2.62 Å, where Cd had 4 Te at 2.83 Å.", "These energies put the crystal 1 meV per atom above its competing phases of other formulas, which is within the functional's error, so it is taken as level with them, which narrows the chemical potentials' range or fixes them.", "At a charge of 0 the defect can capture an electron from the conduction-band bottom, which frees 1.86 eV. The atoms then move, by 3.9 amu^½ Å in mass-weighted distance, and give 0.22 eV to phonons, so the emission peaks at 1.64 eV. Of that relaxation, 0.09 eV is the correction for the cell's size, mostly for the ions' polarisation beyond it. The motion and its forces are only those within the cell. By the forces that set off that motion, the phonons' mean energy is 25 meV, and so the Huang–Rhys factor is 8.8. That makes the band 0.18 eV wide at half its height in the cold, and 0.26 eV at 300 K. The two states' parabolas cross 3.0 eV up, which is the classical barrier to capture without light. Any error in HSE06's gap passes into these energies. Stiff modes rule the phonons' mean energy, so the Huang–Rhys factor is a lower bound. This isn't the light of a transition within Cu's own d or f shells, which wasn't calculated. In our tests of an earlier version of this method in GaN, emission peaks were 0.15 to 0.9 eV too low, or 4 to 26% of its gap.", "Where Cu has a partly filled d or f shell, its levels are less sure, since r²SCAN misplaces such a shell.", "These numbers aren't settled, and are only for information. With the Fermi level at the valence-band top, the formation energy came out at 1.11 eV at a charge of +2.", "With the Fermi level at the valence-band top, the formation energy is 2.02 eV at a charge of +3. By these runs that charge is never stable, and in a larger cell the defect may not keep it.", "With the Fermi level less than 0.82 eV below the conduction-band bottom its energy is below zero, so it would form until it had pushed the Fermi level back.", "The level (+1/0) lies inside r²SCAN's own valence band, and would leave the gap if it moved with that edge to HSE06's. HSE06 often makes so wide a gap too narrow, by a few tenths of an eV or, in the widest, by over 2 eV, so levels may lie further from one edge or both than is given, and one just inside the true gap may be missed. The edges' error also passes into the formation energies of charged states, and of those with a shallow or localised carrier.", "The chemical potentials rest on energies at 0 K in r²SCAN+rVV10, by our DFT code, of the elements, the host and any competing phases, each relaxed within its symmetry and searched for lower magnetic states in small cells. Those phases were picked from lists of known and predicted crystals by earlier calculations and learned potentials' estimates, so one may have been missed. Unmeasured cells that seem to be only the host with a little of the guest weren't counted.", "The potentials depend on a compound of which our lists have no measured structure. If it isn't really so stable, the defect would usually cost less."], "on HSE06": ["Our DFT code then relaxed the perfect cell and six of the defect's structures in HSE06, on the same lattice but without dispersion forces. The perfect cell's atoms hardly moved. The valence-band top and the gap of 2.75 eV are HSE06's by our DFT code for the crystal's own cell, whose atoms were relaxed likewise, but on a k-mesh and with its symmetry kept. That hardly changed the gap.", "At each structure's end our DFT code searched for a lower electronic state, with the net spin free. The atoms were held in that search, so it can miss a state that is lower only once they have moved. At a charge of +3 the state that counts is that search's, with opposed moments and no net spin, and lies 0.10 eV below the state with no net spin from which the search began, which is part of its gain on relaxing.", "With r²SCAN+rVV10, VASP also relaxed the states that are stable or nearly so in a larger supercell, of 96 atoms whose images lie 15.8 Å apart, and corrected them likewise. That changed their energies by −0.15 eV at +1, −0.02 eV at 0 and −0.02 eV at −1. HSE06 wasn't run in that cell, and its energies at those charges are given the same changes. A still larger cell might move a level by up to as much again, either way. Any other charge takes the change of the nearest one that was repeated.", "As the Fermi level rises through the gap, the defect's charge goes from +1 to 0, then −1. (+1/0) lies 0.01 eV above the valence-band top and 2.74 eV below the conduction-band bottom. (0/−1) lies 0.69 eV above the valence-band top and 2.07 eV below the conduction-band bottom.", "Counting from the valence-band top, the study from r²SCAN+rVV10's energies, in the same gap, has (+1/0) at 0.26 eV; (0/−1) at 0.89 eV.", "At a charge of −1, it has 4 Te at 2.64 Å, where Cd had 4 Te at 2.83 Å. At a charge of 0, with one unpaired electron and 36% of the atoms' spin on one Cu, it has 4 Te at 2.63 Å, where Cd had 4 Te at 2.83 Å. At a charge of +1, with two unpaired electrons and 75% of the atoms' spin on one Cu and four Te, it has 4 Te at 2.57 to 2.65 Å, where Cd had 4 Te at 2.83 Å.", "The defect's own relaxation in HSE06 gained 0.15 eV at +3, 0.05 eV at +2, 0.03 eV at +1, 0.01 eV at 0 and 0.01 eV at −1.", "At a charge of 0 the defect can capture an electron from the conduction-band bottom, which frees 2.07 eV. The atoms then move, by 4.0 amu^½ Å in mass-weighted distance, and give 0.25 eV to phonons, so the emission peaks at 1.82 eV. Of that relaxation, 0.09 eV is the correction for the cell's size, mostly for the ions' polarisation beyond it. The motion and its forces are only those within the cell. By the forces that set off that motion, the phonons' mean energy is 25 meV, and so the Huang–Rhys factor is 9.9. That makes the band 0.19 eV wide at half its height in the cold, and 0.28 eV at 300 K. The two states' parabolas cross 3.3 eV up, which is the classical barrier to capture without light. Any error in HSE06's gap passes into these energies. Stiff modes rule the phonons' mean energy, so the Huang–Rhys factor is a lower bound. This isn't the light of a transition within Cu's own d or f shells, which wasn't calculated. This hybrid's light, as it's calculated here, wasn't checked against measurement.", "Where Cu has a partly filled d or f shell, its levels are less sure, since its starting structures and spins come from semilocal functionals, and a hybrid too can misplace such a shell.", "The level (+1/0) lies so near the valence-band top that the charge +1 may not be stable. HSE06 often makes so wide a gap too narrow, by a few tenths of an eV or, in the widest, by over 2 eV, so levels may lie further from one edge or both than is given, and one just inside the true gap may be missed.", "The search can miss holes that are trapped on separate anions, and the hybrid was given a further start for them only where its notes say so, on one choice of atoms. So a state with several holes may lie lower than any here, by some tenths of an eV or more, which would move or add levels on the valence band's side."], "on DD-RSH-CAM": ["Our DFT code then relaxed the perfect cell and six of the defect's structures in DD-RSH-CAM, on the same lattice but without dispersion forces. The perfect cell's atoms moved by up to 0.01 Å, which gained 0.00 eV, and the defect's structures were given the same moves beforehand. The valence-band top and the gap of 3.36 eV are DD-RSH-CAM's by our DFT code for the crystal's own cell, whose atoms were relaxed likewise, but on a k-mesh and with its symmetry kept. That narrowed the gap by 0.01 eV. DD-RSH-CAM's share of exact exchange falls from 100% at short range to 18% at long range, which is the inverse of the crystal's electronic permittivity, and is half way between at 0.4 Å.", "At each structure's end our DFT code searched for a lower electronic state, with the net spin free. The atoms were held in that search, so it can miss a state that is lower only once they have moved. At a charge of +3 it found a state 0.68 eV lower, with a net moment of 0.0 μB, which isn't counted, since a carrier is in a band or a wide orbital there, which gains too much by exchange with itself in so small a cell.", "With r²SCAN+rVV10, VASP also relaxed the states that are stable or nearly so in a larger supercell, of 96 atoms whose images lie 15.8 Å apart, and corrected them likewise. That changed their energies by −0.15 eV at +1, −0.02 eV at 0 and −0.02 eV at −1. DD-RSH-CAM wasn't run in that cell, and its energies at those charges are given the same changes. A still larger cell might move a level by up to as much again, either way. Any other charge takes the change of the nearest one that was repeated.", "As the Fermi level rises through the gap, the defect's charge seems to go from +2 to 0, then −1. (+2/0) isn't settled: at a charge of +1, a further electron may well be held like the one before it, but this method can't show by how much. Whatever that state's energy, the charges +2 and 0 cross 0.13 eV above the valence-band top and 3.22 eV below the conduction-band bottom.", "Counting from the valence-band top, the study from r²SCAN+rVV10's energies, in HSE06's gap of 2.8 eV, has (+1/0) at 0.26 eV; (0/−1) at 0.89 eV. That puts (+1/0) 2.49 eV and (0/−1) 1.86 eV below HSE06's conduction-band bottom.", "At a charge of −1, it has 4 Te at 2.68 Å, where Cd had 4 Te at 2.84 Å. At a charge of 0, with one unpaired electron and 92% of the atoms' spin on one Cu, it has 4 Te at 2.70 Å, where Cd had 4 Te at 2.84 Å. At a charge of +2, with one unpaired electron and 92% of the atoms' spin on one Cu, it has 4 Te at 2.57 to 2.82 Å, where Cd had 4 Te at 2.84 Å, and lies 0.6 Å off the site, and 2 Te atoms have moved 0.9 Å off their sites, and two Te have formed a bond of 2.79 Å.", "In DD-RSH-CAM some of the charge is in a band at a charge of +1, so that state is left out.", "The defect's own relaxation in DD-RSH-CAM gained 0.08 eV at +3, 0.21 eV at +2, 0.10 eV at 0 and 0.05 eV at −1.", "Of that relaxation, 0.10 eV is the correction for the cell's size, mostly for the ions' polarisation beyond it. The motion and its forces are only those within the cell. By the forces that set off that motion, the phonons' mean energy is 28 meV, and so the Huang–Rhys factor is 8.2. That makes the band 0.19 eV wide at half its height in the cold, and 0.27 eV at 300 K. The two states' parabolas cross 2.6 eV up, which is the classical barrier to capture without light. Any error in DD-RSH-CAM's gap passes into these energies. Stiff modes rule the phonons' mean energy, so the Huang–Rhys factor is a lower bound. This isn't the light of a transition within Cu's own d or f shells, which wasn't calculated. This hybrid's light, as it's calculated here, wasn't checked against measurement.", "Where Cu has a partly filled d or f shell, its levels are less sure, since its starting structures and spins come from semilocal functionals, and a hybrid too can misplace such a shell.", "These further numbers aren't settled. A state at a charge of +1 isn't counted, since some of the charge is in a band. If it is counted, then by DD-RSH-CAM's own states, at +3, +2, +1, 0 and −1, the metastable (+2/+1) lies 0.24 eV above the valence-band top. The energy of so spread a hole depends on the cell. At its one k-point, the perfect crystal's highest filled level lies 0.29 eV below the valence-band top, and the hole gains up to 0.28 eV by exchange with itself."]}, "run_times": ["HSE06 single point, with a search for lower states, in our DFT code (48 atoms): 19 s on one H200.", "HSE06 relaxation, with a search for lower states, in our DFT code (48 atoms): 11 s on one H200.", "HSE06 band edges of the host in our DFT code, 2 runs (8 atoms): 7 to 15 s each on 16 vCPUs (AMD EPYC).", "HSE06 relaxation of the host's own cell in our DFT code (8 atoms): 12 s on 8 vCPUs (Intel Xeon).", "HSE06 relaxation, with a search for lower states, in our DFT code, 6 runs (48 atoms): 297 to 4,167 s each on 8 vCPUs (AMD EPYC, Intel Xeon).", "DD-RSH-CAM single point, with a search for lower states, in our DFT code (48 atoms): 22 s on one H200.", "DD-RSH-CAM relaxation, with a search for lower states, in our DFT code (48 atoms): 21 s on one H200.", "DD-RSH-CAM band edges of the host in our DFT code, 2 runs (8 atoms): 10 to 39 s each on 16 vCPUs (AMD EPYC, Intel Xeon).", "DD-RSH-CAM relaxation of the host's own cell in our DFT code (8 atoms): 51 s on 8 vCPUs (Intel Xeon).", "DD-RSH-CAM relaxation, with a search for lower states, in our DFT code, 6 runs (48 atoms): 1,060 to 10,208 s each on 8 vCPUs (AMD EPYC, Intel Xeon).", "HSE06 single point, with a search for lower states, in our DFT code (48 atoms): 147 s on 8 vCPUs (Intel Xeon).", "DD-RSH-CAM single point, with a search for lower states, in our DFT code (48 atoms): 209 s on 8 vCPUs (AMD EPYC).", "HSE06 single point of a reference in our DFT code, 2 runs (1 to 2 atoms): 14 to 22 s each on 8 vCPUs (AMD EPYC).", "r²SCAN+rVV10 single point, with a search for lower states, in our DFT code, 4 runs (48 atoms): 46 to 188 s each on 8 vCPUs (AMD EPYC, Intel Xeon).", "r²SCAN+rVV10 single point of a reference in our DFT code, 2 runs (1 to 2 atoms): 3 to 4 s each on 8 vCPUs (AMD EPYC).", "G₀W₀ of the host in our DFT code (8 atoms): 13 s on 16 vCPUs (AMD EPYC).", "G₀W₀ of a doped supercell in our DFT code (48 atoms): 305 s on 16 vCPUs (AMD EPYC)."]}